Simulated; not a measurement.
{"material": "GaN with In on 25% of the cation sites, stress-free", "wanted": "its permittivity, stiffness and piezoelectric constants", "series": ["GaN with 12 X on cation sites, in a cell of 48 formula units, stress-free: the element X changes", "GaN with n In on cation sites, in a cell of 48 formula units, stress-free: the number n changes"], "method": "Plane-wave PAW DFT in our DFT code, at 0 K, in a neutral periodic cell of 48 formula units, Ga36In12N48, with a smooth cutoff centred at 570 eV (510 in HSE06). Structures were searched with the learned potential PET-MAD, and relaxed on the forces of r²SCAN+rVV10. The cations are in one fixed quasi-random arrangement. The cell's a and c are relaxed, and it keeps its hexagonal shape. Values in r²SCAN, PBEsol, LDA and HSE06 are each relaxed again in that functional, on its own lattice. Gaps are between the last filled and the first empty level on four k-points that include Γ, after a search for lower electronic states. Optical permittivities and Born charges are by perturbation theory, on k-points that our DFT code refines. The ions' harmonic response, the stiffness and the Berry phases are by finite differences on a shifted 2×2×2 k-mesh, and in HSE06 on those four points.", "definitions": "Permittivities are relative and at fixed strain, stiffnesses are at fixed field, and piezoelectric constants are the proper ones. All are those of one domain, with no part from moving walls, hopping defects or a change of phase. Axis 3 is c, from a cation to the anion that it bonds along c, and the tensors are averaged about it. d33f = e33/C33 and e31f = e31 − e33·C13/C33 are a clamped film's, kt² = e33²/(e33² + ε₀·ε33·C33), and the sound speed is the longitudinal one at open circuit. The effective polar frequency is that at which one vibration with all the Born charges' strength would give the ions' part of the permittivity. The shifts are means along axis 3, for a field or a strain along it, and linearity is tested only there. Coordinations are Hoppe's effective ones.", "known_errors": ["Mean errors of r²SCAN+rVV10 against measurements at room temperature, with marks that were set beforehand: undoped wurtzites' stiffness, 5% on 15 values (mark 10%); undoped wurtzites' piezoelectric constants, 17% on 6 values (mark 20%); undoped wurtzites' static permittivity, 8% on 5 values (mark 15%); d33 in wurtzite alloys other than AlScN, 57% on 4 values (mark 30%), which misses; their gain in d33, 37% on 6 changes with doping (mark 50%); wurtzites' optical permittivity, 12% on 11 values (mark 10%) and 37% on 5 changes with doping (mark 50%), which misses.", "For GaN alone, the sizes were off by these amounts: static permittivity +0 to +1% (2 values); stiffness −2 to +5% (5 values); optical permittivity +1% (1 value).", "Most alloys' measured values are films' or resonators', and laboratories differ by up to about half, so that error may not all be the method's. Strained films, GaN's piezoelectric constants and hosts other than AlN, GaN and ZnO weren't checked against measurements.", "Against denser k-meshes, in three alloys, the semilocal permittivities, stiffnesses and e33 moved by 0.2% at most, and the shears' e by under 2%.", "In 8 polar cells VASP, along our DFT code's patterns of shifts, differed on average by 12.6% in the ions' part of ε33, 1.2% in e33 and 0.3% in C33.", "In 12 nitride alloys, the standard deviation between two or three quasi-random arrangements was 0 to 8% in e33, 1 to 12% in d33f and 0 to 5% in ε33."], "phases": {"wurtzite": {"static_permittivity_33": {"r²SCAN+rVV10": 11.53, "r²SCAN": 11.64, "PBEsol": 12.38, "LDA": 11.78, "HSE06": 11.08}, "static_permittivity_11": {"r²SCAN+rVV10": 10.39, "r²SCAN": 10.47, "PBEsol": 11.14, "LDA": 10.64, "HSE06": 9.93}, "optical_permittivity_33": {"r²SCAN+rVV10": 6.11, "r²SCAN": 6.1, "PBEsol": 6.77, "LDA": 6.48, "HSE06": 5.61}, "optical_permittivity_11": {"r²SCAN+rVV10": 5.92, "r²SCAN": 5.92, "PBEsol": 6.56, "LDA": 6.28, "HSE06": 5.46}, "e33_C_per_m2": {"r²SCAN+rVV10": 0.95, "r²SCAN": 0.88, "PBEsol": 0.89, "LDA": 0.95, "HSE06": 0.9}, "e31_C_per_m2": {"r²SCAN+rVV10": -0.5, "r²SCAN": -0.47, "PBEsol": -0.48, "LDA": -0.52, "HSE06": -0.46}, "e15_C_per_m2": {"r²SCAN+rVV10": -0.35, "r²SCAN": -0.32, "PBEsol": -0.33, "LDA": -0.36, "HSE06": -0.32}, "d33_pm_per_V": {"r²SCAN+rVV10": 3.9, "r²SCAN": 3.7, "PBEsol": 3.9, "LDA": 3.9, "HSE06": 3.6}, "d31_pm_per_V": {"r²SCAN+rVV10": -2.0, "r²SCAN": -1.9, "PBEsol": -2.0, "LDA": -2.0, "HSE06": -1.8}, "d15_pm_per_V": {"r²SCAN+rVV10": -4.3, "r²SCAN": -3.9, "PBEsol": -4.3, "LDA": -4.4, "HSE06": -3.8}, "d33f_pm_per_V": {"r²SCAN+rVV10": 2.77, "r²SCAN": 2.6, "PBEsol": 2.72, "LDA": 2.72, "HSE06": 2.61}, "e31f_C_per_m2": {"r²SCAN+rVV10": -0.78, "r²SCAN": -0.72, "PBEsol": -0.74, "LDA": -0.8, "HSE06": -0.72}, "thickness_coupling_kt2_percent": {"r²SCAN+rVV10": 2.5, "r²SCAN": 2.2, "PBEsol": 2.2, "LDA": 2.4, "HSE06": 2.3}, "C33_GPa": {"r²SCAN+rVV10": 344, "r²SCAN": 339, "PBEsol": 327, "LDA": 351, "HSE06": 345}, "C11_GPa": {"r²SCAN+rVV10": 318, "r²SCAN": 315, "PBEsol": 301, "LDA": 320, "HSE06": 323}, "C12_GPa": {"r²SCAN+rVV10": 130, "r²SCAN": 126, "PBEsol": 122, "LDA": 132, "HSE06": 127}, "C13_GPa": {"r²SCAN+rVV10": 100, "r²SCAN": 96, "PBEsol": 94, "LDA": 102, "HSE06": 98}, "C44_GPa": {"r²SCAN+rVV10": 81, "r²SCAN": 82, "PBEsol": 77, "LDA": 81, "HSE06": 86}, "sound_speed_along_c_km_per_s": {"r²SCAN+rVV10": 7.4, "r²SCAN": 7.36, "PBEsol": 7.22, "LDA": 7.38, "HSE06": 7.43}, "gap_eV": {"r²SCAN+rVV10": 1.54, "r²SCAN": 1.53, "PBEsol": 1.12, "LDA": 1.31, "HSE06": 2.36}, "lattice_constants_A": {"r²SCAN+rVV10": [3.266, 5.302], "r²SCAN": [3.274, 5.314], "PBEsol": [3.27, 5.313], "LDA": [3.239, 5.267], "HSE06": [3.272, 5.304]}, "what_explains_them_in_r²SCAN+rVV10": {"c_over_a": 1.623, "mean_u": 0.3777, "least_and_most_buckling_of_a_column_A": [0.5, 0.72], "volume_per_cation_site_A3": 24.49, "density_g_per_cm3": 6.441, "by_element": {"Ga": {"coordination": 4.0, "bond_A": 1.956, "bader_charge_e": 1.66, "born_charge_11_33_e": [2.68, 2.8], "shift_against_N_pm_per_MV_per_cm": 0.24, "shift_against_N_pm_per_percent_of_strain": 0.77}, "In": {"coordination": 4.0, "bond_A": 2.127, "bader_charge_e": 1.57, "born_charge_11_33_e": [2.77, 2.96], "shift_against_N_pm_per_MV_per_cm": 0.31, "shift_against_N_pm_per_percent_of_strain": 1.53}, "N": {"coordination": 3.8, "bond_A": 1.984, "bader_charge_e": -1.64, "born_charge_11_33_e": [-2.7, -2.84]}}, "largest_shear_stress_that_the_held_shape_leaves_GPa": 0.4, "effective_polar_frequency_11_33_per_cm": [527, 502], "ions'_part_of_the_permittivity_33": {"linear": 5.43, "between fields of ±1 MV/cm": 5.43}, "with_the_ions_clamped": {"e33_C_per_m2": -0.85, "C33_GPa": 418}, "ions'_part_of_e33_C_per_m2": {"linear": 1.8, "between strains of ±0.5%": 1.8}}}}, "changes": {"from": "GaN, stress-free", "the wurtzite phase's static permittivity along c": {"r²SCAN+rVV10": 0.99, "r²SCAN": 1.01, "PBEsol": 1.19, "LDA": 1.08, "HSE06": 0.8, "methods_agree_on_the_sign": "yes"}, "the wurtzite phase's e33, in C/m²": {"r²SCAN+rVV10": 0.16, "r²SCAN": 0.15, "PBEsol": 0.14, "LDA": 0.14, "HSE06": 0.13, "methods_agree_on_the_sign": "yes"}, "the wurtzite phase's d33 with its plane clamped, in pm/V": {"r²SCAN+rVV10": 0.81, "r²SCAN": 0.78, "PBEsol": 0.76, "LDA": 0.74, "HSE06": 0.69, "methods_agree_on_the_sign": "yes"}, "the wurtzite phase's thickness coupling kt², in %": {"r²SCAN+rVV10": 0.9, "r²SCAN": 0.8, "PBEsol": 0.7, "LDA": 0.7, "HSE06": 0.7, "methods_agree_on_the_sign": "yes"}, "the wurtzite phase's C33, in GPa": {"r²SCAN+rVV10": -60, "r²SCAN": -60, "PBEsol": -55, "LDA": -58, "HSE06": -56, "methods_agree_on_the_sign": "yes"}}, "r²SCAN+rVV10_structure_of_the_wurtzite_phase": {"cell_A": [[9.798, 0.0, 0.0], [0.0, 11.314, 0.0], [0.0, 0.0, 10.604]], "fractional_positions": {"Ga": "0.9979 0.0035 0.9980; 0.1594 0.2527 0.0026; 0.9986 0.1636 0.2486; 0.1624 0.4138 0.2465; 0.9943 0.0019 0.5000; 0.1563 0.2528 0.4972; 0.9954 0.1678 0.7493; 0.1571 0.4151 0.7532; 0.9981 0.4986 0.9967; 0.0000 0.6691 0.2530; 0.1591 0.9203 0.2548; 0.9962 0.4996 0.5030; 0.1574 0.7529 0.5012; 0.9931 0.6649 0.7462; 0.1575 0.9178 0.7469; 0.3290 0.1713 0.2561; 0.5024 0.4116 0.2520; 0.5074 0.2494 0.4943; 0.3316 0.4965 0.0044; 0.5047 0.7471 0.9968; 0.5036 0.9206 0.2549; 0.5077 0.7519 0.5051; 0.5056 0.9142 0.7470; 0.8359 0.2496 0.9957; 0.6708 0.1622 0.2568; 0.6734 0.9980 0.5004; 0.8346 0.2490 0.5031; 0.6740 0.1635 0.7429; 0.8367 0.4165 0.7503; 0.6691 0.5034 0.9974; 0.8368 0.7487 0.9962; 0.8386 0.9178 0.2520; 0.6736 0.5010 0.5047; 0.8349 0.7506 0.5026; 0.6751 0.6701 0.7507; 0.8378 0.9161 0.7467", "In": "0.1574 0.7491 0.9995; 0.3309 0.9983 0.0055; 0.5052 0.2529 0.0071; 0.3329 0.9986 0.4948; 0.3285 0.1663 0.7449; 0.5053 0.4158 0.7486; 0.3337 0.6687 0.2501; 0.3295 0.4965 0.4946; 0.3312 0.6700 0.7491; 0.6730 0.9962 0.9996; 0.8364 0.4133 0.2492; 0.6697 0.6704 0.2494", "N": "0.9996 0.0021 0.1855; 0.1619 0.2487 0.1889; 0.9961 0.1651 0.4354; 0.1480 0.4126 0.4299; 0.9972 0.0049 0.6851; 0.1492 0.2558 0.6819; 0.9991 0.1681 0.9361; 0.1637 0.4166 0.9401; 0.0110 0.5088 0.1813; 0.1547 0.7593 0.1990; 0.9964 0.6638 0.4395; 0.1490 0.9139 0.4373; 0.9985 0.5007 0.6886; 0.1487 0.7556 0.6861; 0.9862 0.6562 0.9291; 0.1526 0.9234 0.9291; 0.3314 0.0025 0.2104; 0.5027 0.2441 0.2077; 0.3300 0.1827 0.4407; 0.5167 0.4142 0.4371; 0.3323 0.9836 0.6956; 0.5139 0.2406 0.6770; 0.3215 0.1761 0.9447; 0.5012 0.4299 0.9468; 0.3333 0.4854 0.1915; 0.5010 0.7665 0.1786; 0.3335 0.6823 0.4532; 0.5161 0.9116 0.4377; 0.3181 0.4909 0.6930; 0.5154 0.7525 0.6875; 0.3415 0.6602 0.9519; 0.5003 0.9052 0.9289; 0.6701 0.9992 0.2011; 0.8327 0.2359 0.1814; 0.6725 0.1635 0.4411; 0.8339 0.4146 0.4505; 0.6714 0.9978 0.6874; 0.8344 0.2515 0.6879; 0.6786 0.1707 0.9259; 0.8329 0.4152 0.9387; 0.6563 0.4947 0.1798; 0.8472 0.7576 0.1818; 0.6700 0.6656 0.4502; 0.8353 0.9143 0.4384; 0.6823 0.5082 0.6883; 0.8352 0.7530 0.6868; 0.6712 0.6680 0.9382; 0.8485 0.9091 0.9307"}}, "run_times": ["one phase's search with PET-MAD, and its r²SCAN+rVV10 relaxations in our DFT code (96 atoms): 128 s on 4 vCPUs (AMD EPYC).", "one phase's search with PET-MAD, and its r²SCAN+rVV10 relaxations in our DFT code (96 atoms): 97 s on 8 vCPUs (AMD EPYC).", "r²SCAN+rVV10 relaxations and responses to fields and strains, for 1 phase, in our DFT code (96 atoms): 130 s on one H200.", "the phases relaxed again in r²SCAN, in our DFT code, with steps from PET-MAD (96 atoms): 64 s on 4 vCPUs (AMD EPYC).", "r²SCAN relaxations and responses to fields and strains, for 1 phase, in our DFT code (96 atoms): 82 s on one H200.", "the phases relaxed again in PBEsol, in our DFT code, with steps from PET-MAD (96 atoms): 48 s on 4 vCPUs (AMD EPYC).", "PBEsol relaxations and responses to fields and strains, for 1 phase, in our DFT code (96 atoms): 73 s on one H200.", "the phases relaxed again in LDA, in our DFT code, with steps from PET-MAD (96 atoms): 55 s on 4 vCPUs (AMD EPYC).", "LDA relaxations and responses to fields and strains, for 1 phase, in our DFT code (96 atoms): 68 s on one H200.", "HSE06 relaxations and responses to fields and strains, for 1 phase, in our DFT code (96 atoms): 207 s on one H200."]}